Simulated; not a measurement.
{"formula": "Mg2RhIn", "space_group": "P4/mmm", "property": "orbital make-up of the electronic states", "method": {"name": "r²SCAN, with Löwdin's projections of the states", "program": "our DFT code", "known_error": "In our tests on 61 crystals, our DFT code and VASP agreed within 0.05 eV on a centre and 1 point on a share nine times in ten, but another choice of orbitals often changes a share by 10 to 60% of itself, and typically moves a centre by 0.1 eV, or by 0.3 for an early metal's d and 0.7 for a metal's p."}, "notes": ["Our DFT code projects the states on free atoms' orbitals, made orthogonal by Löwdin's method, and our own script averages over energy, so counts and shares are approximate.", "A shell's centre is the mean energy of the middle 80% of its filled states, over all its element's atoms, and its marks are the means around their 10% and 90% points. Its count includes its share of the bonds, so a formally empty shell has one too.", "Energies are from the Fermi level, and states are counted down to −12 eV, or −17 for In 5s and In 5p. A shell may have gaps between its marks, so its centre is a mean and needn't be a level. Weight in a distant band can pull a mark far out, and the centre too.", "Densities of states are of both spins, and are converged to about 5%, except beside narrow peaks and in dips. Those at the Fermi level are averaged over about 0.1 eV, so beside a steep edge they take in its tail.", "The rest of the states lies in shells that aren't named, such as most elements' outer s, or in no orbital, as between the atoms. Most metals' empty p shells aren't projected on, so their neighbours' counts and shares take in part of that weight.", "These states are calculated without spin–orbit coupling, which would split In 5p."], "structure": {"cell": {"a": 3.2, "c": 7.16}, "sites": [["Mg", "2g", 0, 0, 0.1998], ["Rh", "1c", 0.5, 0.5, 0], ["In", "1d", 0.5, 0.5, 0.5]], "relaxed_in": "r²SCAN", "starting_structure": "a calculated one from the Alexandria database"}, "values": {"filled_shells": {"Rh 4d": {"electrons_per_atom": 8.9, "centre_eV": -2.03, "lower_mark_eV": -3.4, "upper_mark_eV": -1.0}, "In 5s": {"electrons_per_atom": 1.4, "centre_eV": -5.52, "lower_mark_eV": -8.6, "upper_mark_eV": -1.5}, "In 5p": {"electrons_per_atom": 2.7, "centre_eV": -3.09, "lower_mark_eV": -6.8, "upper_mark_eV": -0.6}}, "states_at_the_fermi_level_per_eV_per_atom": 0.31, "mean_states_per_eV_per_atom_in_ranges_from_the_fermi_level": {"−1.5 to 0 eV": 0.71, "−0.3 to 0 eV": 0.36, "0 to 0.3 eV": 0.32, "0 to 1.5 eV": 0.29}, "shares_at_the_fermi_level_percent": {"In 5p": 35, "Rh 4d": 32, "In 5s": 7, "the rest": 26}, "states_at_the_fermi_level_per_eV_per_atom_of_its_element": {"Rh 4d": 0.4, "In 5s": 0.091, "In 5p": 0.43}}, "ground_state": {"method": "r²SCAN", "program": "our DFT code", "energy_above_hull_meV_per_atom": 49, "magnetic_order": "none"}, "notes_on_the_results": {"notes": ["Within 1.5 eV of the Fermi level the density of states, per eV and atom and averaged over about 0.1 eV, is highest (1.52) at the lower end of that range. Within 1.5 eV of the Fermi level it is lowest (0.23) at +1.35 eV.", "The remaining notes are on the crystal's structure and ground state.", "Another structure of this formula, one from Alexandria in space group P6_3/mmc, lies 23 meV per atom below the crystal."]}, "run_times": {"this_property": ["Our DFT code, r²SCAN single point with density of states (4 atoms, 605 k-points, 3,969-point k-mesh for the density of states): 9 s on 4 vCPUs (AMD EPYC)."]}}